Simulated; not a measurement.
{"material": "amorphous SiO₂/largely crystalline HfO₂ with an oxide layer of Cs", "family": "dipole layers between amorphous silica and largely crystalline hafnia", "design": {"dopant": "Cs", "codopant": null, "share": 50}, "added_cations_1e14_per_cm2": {"Cs": 7.26}, "method": "Learned potentials made this structure. NEP89 quenched the two films, and PET-MAD relaxed them, and then, with every mass set to 25 u, melted the middle of the stack at 5000 K, held it at 3200 K for 4.5 ps, cooled it to 1400 K in 9 ps and then to 100 K, and relaxed it. r²SCAN at 500 eV (PAW, Γ point, dipole correction) then relaxed it for up to 12 steps, towards 0.12 eV/Å. Atoms tagged 0 stayed where the potentials put them, and those tagged 2 moved as one body. The undoped stacks' and crystalline oxides' values were calculated beforehand in the DFT code, with the same PAW files. A threshold shift is the vacuum step of a blank, which is the same stack with a layer of HfO₂, less this stack's.", "check_against_measurements": "This method missed its check: for six elements, differences between mean shifts were 0.32 V off, where 0.25 was allowed and predicting no change gives 0.44. That supports a large change's direction, and not its size. The other quantities are unchecked. No measured shift was compared for Cs.", "limits": "There is no silicon channel, gate metal or fixed charge, and the layer was put at the interface by hand. The potentials have no explicit long-range electrostatics. PET-MAD's energies favour large dipoles more than r²SCAN's do, so it probably exaggerates differences between layers. The slab's free faces can set its gap. The melt's height is fixed by an assumed volume for each oxide, which the added thickness mostly repeats.", "note": "This is one small glass. Its step scatters from glass to glass by 0.6 to 1.2 V, depending on the layer, so only the mean of many is a prediction. A state's shares are as the DFT code divides it among the atoms, and another division would give other shares.", "zero_of_the_shifts": "The blank only adds HfO₂ to HfO₂, which should shift nothing, yet its vacuum step lies 0.26 ± 0.05 V from that of the stack with no layer, for an unknown cause. So the zero of these shifts is unsure by about that much, and those from the blank were mostly more negative than the measured ones.", "threshold_shift_of_all_cells_V": {"mean": -2.41, "standard_error": 0.131, "cells": 118, "mean_from_the_stack_with_no_layer": -2.133}, "r2SCAN": {"vacuum_step_hafnia_less_silica_eV": 3.015, "slab_gap_eV": 1.103, "highest_filled_state_shares": {"O": 0.93, "Si": 0.0, "Hf": 0.04, "Cs": 0.03}, "lowest_empty_state_shares": {"O": 0.68, "Si": 0.3, "Hf": 0.0, "Cs": 0.02}, "threshold_shift_V": -4.516, "largest_force_left_eV_per_angstrom": 0.089, "dopants": {"Cs": {"effective_coordination_number": 5.2, "oxygen_bond_angstrom": 3.017, "share_of_its_oxygens_on_Si": 0.45, "share_of_its_oxygens_on_Hf": 0.55}}, "Si_O_Si_bridges": 47, "oxygens_on_one_Si": 2, "O_O_bonds": 0}, "structure_from_the_learned_potentials": {"cell_angstrom": [10.5, 10.5, 31.0], "elements": "O Si O O O O Si O O O Si O O O Si O O Si O Si O Si O O O Si O Si Si O Si Si O O O O Si O O O O O Si O O O O O Si Si Si Si O O O O O O O O Si O O Si Si Si O O Si O Si O O Hf O Hf Hf Hf Hf O Hf O Hf Hf O O Hf O Hf O Hf O Hf O O Hf O O O Hf O Hf O O O O O O O O O O Hf O O O O O O O O O O O Hf Hf Hf O Hf O O Hf O O O O Hf O Hf O Hf O O O O Cs Cs Cs O Cs Cs Cs Cs Cs O O", "tags": "010100001001101001000101011101000010001111011110110101011011111010010011112211221221121212112222111112212221122121222111122212211112121112222121111111111111", "positions_angstrom": [[2.121, 7.28, 5.487], [6.315, 9.202, 10.143], [10.264, 1.556, 8.222], [2.94, 0.381, 15.038], [2.691, 8.242, 7.976], [8.355, 8.876, 7.041], [4.831, 10.38, 6.37], [0.05, 10.174, 6.261], [4.551, 2.313, 14.27], [6.27, 8.581, 8.609], [0.687, 0.964, 6.998], [2.192, 9.104, 11.61], [1.446, 2.399, 10.154], [10.127, 7.461, 5.858], [1.343, 7.678, 11.621], [0.096, 8.623, 8.274], [5.405, 4.219, 6.636], [5.341, 4.617, 10.14], [1.073, 3.748, 7.826], [0.381, 2.865, 8.981], [3.674, 9.359, 5.792], [9.148, 3.206, 11.318], [3.021, 3.514, 5.963], [7.602, 8.555, 10.984], [0.8, 4.905, 5.503], [5.127, 3.452, 13.27], [6.506, 4.315, 13.617], [3.455, 1.101, 13.772], [0.868, 6.426, 6.07], [6.009, 3.158, 9.736], [1.425, 3.586, 6.251], [3.498, 0.993, 8.593], [4.831, 1.484, 5.896], [4.603, 10.494, 7.963], [6.383, 0.4, 10.251], [6.742, 6.724, 6.879], [9.913, 8.779, 6.811], [4.023, 2.496, 8.195], [3.375, 0.534, 10.154], [1.623, 4.253, 12.012], [8.558, 9.33, 13.398], [8.682, 4.501, 12.118], [6.857, 8.356, 7.123], [3.808, 4.764, 10.695], [2.374, 6.628, 12.379], [9.678, 3.572, 9.823], [6.308, 5.319, 11.244], [1.055, 6.288, 7.689], [2.966, 5.135, 12.036], [7.316, 5.27, 12.499], [1.317, 7.613, 8.579], [8.536, 8.148, 12.392], [0.813, 2.128, 5.848], [10.244, 7.783, 12.029], [2.126, 0.716, 7.74], [5.5, 2.469, 12.015], [2.332, 1.831, 12.75], [6.137, 9.443, 6.127], [7.96, 2.118, 11.234], [1.357, 7.162, 10.097], [3.637, 9.881, 11.303], [10.316, 2.431, 12.147], [3.985, 4.618, 13.196], [5.452, 5.758, 7.25], [6.415, 1.955, 10.759], [3.242, 7.932, 6.458], [4.287, 6.706, 6.643], [4.845, 8.885, 10.813], [4.372, 2.923, 6.652], [5.309, 5.519, 8.856], [1.392, 2.68, 11.784], [7.808, 6.744, 12.926], [6.328, 7.059, 19.471], [9.36, 2.311, 18.246], [2.529, 3.375, 23.492], [4.279, 4.789, 23.978], [0.772, 7.746, 18.96], [0.869, 0.435, 20.081], [4.279, 10.036, 23.992], [6.033, 5.901, 23.698], [6.014, 8.409, 21.24], [9.528, 3.371, 23.496], [0.779, 4.786, 23.978], [4.393, 5.865, 19.321], [2.538, 6.873, 19.443], [2.529, 0.649, 23.696], [9.6, 8.492, 21.43], [4.278, 8.662, 25.463], [2.74, 8.28, 21.296], [7.775, 3.414, 25.451], [6.056, 3.428, 21.349], [7.669, 2.208, 21.767], [9.53, 2.12, 25.08], [2.528, 8.623, 23.508], [4.275, 3.417, 25.449], [0.78, 10.035, 23.992], [4.27, 9.584, 21.872], [7.884, 7.331, 21.501], [9.634, 1.526, 20.432], [9.38, 3.259, 21.391], [7.835, 9.863, 21.829], [7.781, 4.787, 23.982], [0.778, 6.221, 25.509], [0.614, 1.35, 18.236], [4.28, 0.978, 25.508], [6.026, 3.377, 23.494], [6.026, 8.624, 23.508], [0.694, 4.272, 21.747], [7.851, 4.693, 21.811], [0.78, 0.977, 25.51], [0.782, 3.415, 25.449], [9.007, 3.964, 19.484], [2.529, 7.368, 25.087], [4.302, 4.334, 21.918], [7.784, 6.221, 25.512], [9.529, 0.644, 23.7], [6.031, 0.649, 23.698], [9.472, 6.73, 19.243], [0.835, 7.828, 17.067], [9.17, 2.903, 16.444], [2.144, 9.384, 19.656], [9.53, 5.899, 23.694], [9.527, 8.62, 23.507], [4.279, 6.222, 25.507], [7.852, 5.892, 20.081], [7.778, 10.034, 23.994], [6.029, 2.125, 25.079], [3.193, 4.201, 19.512], [2.519, 3.577, 21.246], [6.181, 9.697, 19.777], [4.486, 5.915, 17.426], [2.53, 2.125, 25.077], [5.615, 1.805, 20.393], [2.528, 5.901, 23.693], [7.834, 1.083, 18.399], [2.2, 1.749, 20.753], [7.325, 0.738, 20.343], [7.779, 0.976, 25.513], [9.531, 7.367, 25.087], [0.779, 8.662, 25.463], [6.031, 7.37, 25.089], [4.395, 7.13, 21.169], [7.774, 8.661, 25.465], [0.796, 7.466, 21.325], [6.173, 4.587, 19.719], [3.385, 7.836, 15.742], [7.039, 4.932, 16.701], [4.004, 1.065, 18.246], [0.627, 9.992, 21.92], [0.327, 10.303, 15.733], [7.78, 8.718, 17.566], [9.939, 10.389, 10.551], [1.478, 4.631, 17.218], [7.609, 1.266, 14.705], [4.156, 0.074, 12.67], [9.96, 9.344, 19.606]]}, "structure_after_r2SCAN": {"cell_angstrom": [10.5, 10.5, 31.0], "elements": "O Si O O O O Si O O O Si O O O Si O O Si O Si O Si O O O Si O Si Si O Si Si O O O O Si O O O O O Si O O O O O Si Si Si Si O O O O O O O O Si O O Si Si Si O O Si O Si O O Hf O Hf Hf Hf Hf O Hf O Hf Hf O O Hf O Hf O Hf O Hf O O Hf O O O Hf O Hf O O O O O O O O O O Hf O O O O O O O O O O O Hf Hf Hf O Hf O O Hf O O O O Hf O Hf O Hf O O O O Cs Cs Cs O Cs Cs Cs Cs Cs O O", "tags": "010100001001101001000101011101000010001111011110110101011011111010010011112211221221121212112222111112212221122121222111122212211112121112222121111111111111", "positions_angstrom": [[2.121, 7.28, 5.487], [6.294, 9.187, 10.159], [10.264, 1.556, 8.222], [2.746, 0.356, 14.979], [2.691, 8.242, 7.976], [8.355, 8.876, 7.041], [4.831, 10.38, 6.37], [0.05, 10.174, 6.261], [4.493, 2.251, 14.257], [6.27, 8.581, 8.609], [0.687, 0.964, 6.998], [2.162, 9.089, 11.561], [1.453, 2.405, 10.129], [10.127, 7.461, 5.858], [1.336, 7.649, 11.618], [0.096, 8.623, 8.274], [5.405, 4.219, 6.636], [5.317, 4.603, 10.149], [1.073, 3.748, 7.826], [0.381, 2.865, 8.981], [3.674, 9.359, 5.792], [9.128, 3.218, 11.289], [3.021, 3.514, 5.963], [7.58, 8.495, 10.929], [0.8, 4.905, 5.503], [5.112, 3.393, 13.297], [6.475, 4.289, 13.613], [3.37, 1.07, 13.768], [0.868, 6.426, 6.07], [5.967, 3.142, 9.731], [1.425, 3.586, 6.251], [3.498, 0.993, 8.593], [4.831, 1.484, 5.896], [4.603, 10.494, 7.963], [6.358, 0.38, 10.251], [6.742, 6.724, 6.879], [9.913, 8.779, 6.811], [4.023, 2.496, 8.195], [3.362, 0.515, 10.134], [1.592, 4.271, 11.976], [8.537, 9.323, 13.279], [8.64, 4.507, 12.071], [6.857, 8.356, 7.123], [3.776, 4.746, 10.664], [2.391, 6.615, 12.335], [9.683, 3.598, 9.793], [6.272, 5.31, 11.243], [1.055, 6.288, 7.689], [2.961, 5.113, 12.034], [7.27, 5.239, 12.514], [1.317, 7.613, 8.579], [8.51, 8.088, 12.352], [0.813, 2.128, 5.848], [10.231, 7.724, 11.991], [2.126, 0.716, 7.74], [5.502, 2.438, 12.019], [2.333, 1.838, 12.679], [6.137, 9.443, 6.127], [7.961, 2.121, 11.132], [1.357, 7.15, 10.078], [3.611, 9.865, 11.306], [10.301, 2.453, 12.107], [3.971, 4.554, 13.165], [5.452, 5.758, 7.25], [6.397, 1.941, 10.762], [3.242, 7.932, 6.458], [4.287, 6.706, 6.643], [4.814, 8.871, 10.791], [4.372, 2.923, 6.652], [5.309, 5.519, 8.856], [1.374, 2.697, 11.766], [7.765, 6.721, 12.906], [5.858, 6.118, 19.461], [8.988, 1.425, 18.247], [2.068, 2.426, 23.468], [3.818, 3.84, 23.953], [0.264, 6.772, 18.934], [0.438, -0.51, 20.047], [3.818, 9.087, 23.967], [5.573, 4.952, 23.673], [5.553, 7.485, 21.199], [9.067, 2.422, 23.472], [0.318, 3.837, 23.953], [3.911, 4.866, 19.386], [2.08, 5.94, 19.331], [2.068, -0.3, 23.671], [9.135, 7.601, 21.437], [3.817, 7.713, 25.439], [2.265, 7.368, 21.288], [7.314, 2.465, 25.426], [5.613, 2.468, 21.341], [7.223, 1.237, 21.725], [9.069, 1.171, 25.055], [2.067, 7.674, 23.483], [3.815, 2.468, 25.424], [0.319, 9.086, 23.967], [3.815, 8.637, 21.819], [7.468, 6.395, 21.438], [9.209, 0.6, 20.372], [8.918, 2.313, 21.385], [7.356, 8.932, 21.777], [7.32, 3.838, 23.957], [0.318, 5.272, 25.484], [0.225, 0.429, 18.195], [3.819, 0.029, 25.484], [5.565, 2.428, 23.469], [5.566, 7.675, 23.484], [0.225, 3.324, 21.718], [7.391, 3.738, 21.775], [0.319, 0.028, 25.485], [0.321, 2.466, 25.424], [8.562, 3.037, 19.471], [2.069, 6.419, 25.063], [3.845, 3.403, 21.848], [7.324, 5.272, 25.487], [9.068, -0.305, 23.676], [5.57, -0.3, 23.673], [8.949, 5.743, 19.036], [0.43, 7.016, 17.05], [8.786, 2.021, 16.438], [1.698, 8.447, 19.605], [9.07, 4.95, 23.669], [9.066, 7.671, 23.482], [3.818, 5.273, 25.483], [7.395, 4.955, 20.048], [7.317, 9.085, 23.969], [5.569, 1.176, 25.054], [2.649, 3.244, 19.491], [2.037, 2.62, 21.267], [5.758, 8.75, 19.699], [4.048, 4.934, 17.478], [2.069, 1.176, 25.053], [5.188, 0.876, 20.312], [2.067, 4.952, 23.668], [7.437, 0.199, 18.314], [1.76, 0.801, 20.733], [6.881, -0.194, 20.271], [7.319, 0.026, 25.489], [9.07, 6.418, 25.063], [0.319, 7.713, 25.439], [5.57, 6.421, 25.064], [3.909, 6.2, 21.123], [7.314, 7.712, 25.44], [0.298, 6.527, 21.23], [5.715, 3.628, 19.694], [3.33, 7.617, 17.141], [6.613, 4.036, 16.808], [3.451, 0.764, 18.195], [0.202, 9.051, 21.877], [0.196, 9.558, 15.673], [7.446, 7.781, 17.552], [9.925, 10.401, 10.702], [1.214, 3.905, 16.964], [6.959, 0.395, 15.258], [4.112, 0.058, 12.664], [9.491, 8.4, 19.573]]}, "run_times": ["melt and quench of 2 cells with the learned potential PET-MAD, 64 runs (156 atoms): 2,062 to 5,764 s each on 4 vCPUs (AMD EPYC, Intel Xeon).", "r²SCAN relaxation, 125 runs (156 atoms): 145 to 1,074 s each on 16 vCPUs (AMD EPYC, Intel Xeon).", "HSE06 single point, 4 runs (156 atoms): 440 to 993 s each on 16 vCPUs (AMD EPYC, Intel Xeon)."]}